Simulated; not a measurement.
{"material": "amorphous SiO₂/largely crystalline HfO₂ with an oxide layer of 75% P and 25% Nb", "family": "dipole layers between amorphous silica and largely crystalline hafnia", "design": {"dopant": "Nb", "codopant": "P", "share": 75}, "added_cations_1e14_per_cm2": {"Nb": 1.81, "P": 5.44}, "method": "Learned potentials made this structure. NEP89 quenched the two films, and PET-MAD relaxed them, and then, with every mass set to 25 u, melted the middle of the stack at 5000 K, held it at 3200 K for 4.5 ps, cooled it to 1400 K in 9 ps and then to 100 K, and relaxed it. r²SCAN at 500 eV (PAW, Γ point, dipole correction) then relaxed it for up to 12 steps, towards 0.12 eV/Å. Atoms tagged 0 stayed where the potentials put them, and those tagged 2 moved as one body. The undoped stacks' and crystalline oxides' values were calculated beforehand in the DFT code, with the same PAW files. A threshold shift is the vacuum step of a blank, which is the same stack with a layer of HfO₂, less this stack's. Each film's order is measured by the strongest Bragg peak of its outermost 12 cations, which is 1 in a perfect crystal. With only that many atoms, even a glass has a sizeable peak by chance. They are mostly atoms that are held during the melt, so either film can be less ordered nearer the layer. A cell counts only if a chain of bonds to oxygen joins the silica to the hafnia. By our own rule, a bond is within 1.25 times the sum of two covalent radii, or 3.1 Å for Ag, Cd, Hg, Tl, Pb, Bi and Po. This test wasn't applied to the blank's cells, or to those of the check against measurements. In trials with P alone, no chain of bonds joined the silica to the hafnia in 3 of 16 cells. The shift of such a cell is that of two separate faces with the oxide between them, and not of a bonded gate stack.", "check_against_measurements": "This method missed its check: for six elements, differences between mean shifts were 0.32 V off, where 0.25 was allowed and predicting no change gives 0.44. That supports a large change's direction, and not its size. The other quantities are unchecked. No measured shift was compared for Nb. No measured shift was compared for P.", "limits": "There is no silicon channel, gate metal or fixed charge, and the layer was put at the interface by hand. The potentials have no explicit long-range electrostatics. PET-MAD's energies favour large dipoles more than r²SCAN's do, so it probably exaggerates differences between layers. The slab's free faces can set its gap. The melt's height is fixed by an assumed volume for each oxide, which the added thickness mostly repeats.", "zero_of_the_shifts": "The blank only adds HfO₂ to HfO₂, which should shift nothing, yet its vacuum step lies 0.26 ± 0.05 V from that of the stack with no layer, for an unknown cause. So the zero of these shifts is unsure by about that much, and those from the blank were mostly more negative than the measured ones.", "threshold_shift_of_all_cells_V": {"mean": -0.595, "standard_error": 0.086, "cells": 114, "mean_from_the_stack_with_no_layer": -0.318}, "r2SCAN": {"vacuum_step_hafnia_less_silica_eV": -1.427, "slab_gap_eV": 3.233, "highest_filled_state_shares": {"O": 0.93, "Si": 0.01, "Hf": 0.0, "P": 0.05, "Nb": 0.01}, "lowest_empty_state_shares": {"O": 0.32, "Si": 0.0, "Hf": 0.08, "P": 0.01, "Nb": 0.59}, "threshold_shift_V": -0.275, "largest_force_left_eV_per_angstrom": 1.58, "dopants": {"Nb": {"effective_coordination_number": 4.81, "oxygen_bond_angstrom": 1.909, "share_of_its_oxygens_on_Si": 0.11, "share_of_its_oxygens_on_Hf": 0.33}, "P": {"effective_coordination_number": 3.8, "oxygen_bond_angstrom": 1.53, "share_of_its_oxygens_on_Si": 0.13, "share_of_its_oxygens_on_Hf": 0.57}}, "strongest_Bragg_peak_of_the_outermost": {"Hf": 1.0, "Si": 0.53}, "fewest_bonds_to_cut_to_part_the_films": 3, "Si_O_Si_bridges": 46, "oxygens_on_one_Si": 4, "O_O_bonds": 0}, "structure_from_the_learned_potentials": {"cell_angstrom": [10.5, 10.5, 30.0], "elements": "O O O O O Si Si Si Si O Si Si O O O O O O O O Si Si O O Si Si O O O O Si O O Si Si O O Si O O Si Si Si Si O Si O O O O O O Si Si O O O Si O O O O O Si O O O O O Si O O Hf O Hf Hf Hf Hf O O O O O O O O O O O Hf O O O O O O O O O O O O O O Hf Hf Hf O O O O O Hf Hf Hf O O O O O Hf Hf Hf Hf Hf Hf O Hf O Hf Hf O O O O O Hf Hf O O Hf O O O O O O O P P O O O O P O O P O Nb P O O O O O P O O O Nb O", "tags": "0110100111100100111001010110001111000011111110111000011100000000001110012211112111212112212221211212122112122121212112121221222211221111212221121111111111111111111111111111", "positions_angstrom": [[1.5, 6.109, 8.496], [9.509, 2.384, 11.603], [0.892, 10.071, 11.822], [9.453, 1.032, 5.17], [10.048, 7.799, 11.974], [4.208, 8.184, 6.175], [9.647, 2.476, 5.964], [9.181, 6.561, 11.369], [0.869, 8.51, 11.325], [3.585, 9.214, 10.146], [7.562, 3.744, 9.34], [3.072, 6.487, 8.363], [7.533, 4.379, 7.866], [9.693, 5.149, 12.037], [8.498, 3.562, 5.551], [2.8, 2.696, 7.489], [2.279, 1.633, 9.78], [1.118, 3.761, 10.848], [5.026, 7.687, 11.761], [9.347, 2.106, 7.528], [7.524, 4.675, 6.279], [10.017, 3.855, 11.103], [7.769, 8.031, 7.608], [3.764, 3.455, 11.101], [6.704, 9.218, 7.638], [0.242, 7.099, 8.84], [7.571, 6.712, 11.513], [3.265, 4.152, 5.404], [8.193, 6.123, 5.895], [9.105, 8.671, 5.368], [2.33, 2.684, 11.013], [5.989, 2.607, 12.247], [9.353, 0.455, 9.666], [6.164, 1.0, 12.194], [9.963, 10.041, 5.681], [0.976, 9.902, 5.161], [5.645, 8.907, 6.453], [2.952, 1.328, 8.353], [5.204, 0.426, 11.07], [0.824, 0.568, 14.102], [6.144, 6.65, 12.297], [3.632, 7.801, 10.948], [8.561, 1.388, 10.729], [5.32, 3.848, 11.432], [9.56, 6.543, 9.786], [2.338, 2.895, 5.932], [7.687, 0.575, 11.8], [3.671, 6.604, 9.856], [9.066, 4.11, 9.817], [3.351, 7.867, 7.528], [0.69, 3.065, 5.8], [9.98, 10.101, 7.303], [4.397, 5.188, 6.042], [4.83, 10.144, 9.73], [5.966, 9.192, 9.088], [5.466, 5.178, 12.345], [5.934, 4.643, 5.839], [2.359, 10.478, 5.777], [3.961, 5.355, 7.611], [3.424, 9.337, 5.355], [2.252, 0.192, 7.409], [2.692, 1.472, 5.182], [4.458, 0.77, 8.617], [8.807, 7.499, 6.501], [10.143, 7.243, 7.364], [4.354, 6.725, 5.428], [0.78, 8.398, 9.683], [7.523, 2.145, 9.69], [6.216, 4.237, 10.114], [9.003, 0.622, 8.085], [7.481, 0.161, 7.655], [2.226, 7.717, 11.757], [3.972, 5.006, 24.41], [5.122, 3.255, 24.835], [9.0, 8.512, 20.781], [7.75, 5.239, 17.075], [8.786, 2.388, 17.838], [0.377, 1.416, 20.647], [10.372, 3.265, 24.838], [1.449, 10.313, 21.236], [7.024, 4.981, 18.831], [9.284, 2.423, 19.926], [2.68, 3.263, 24.785], [9.305, 6.28, 20.442], [5.443, 5.007, 23.021], [2.336, 3.546, 16.142], [9.899, 5.573, 15.587], [5.442, 8.508, 23.018], [10.369, 10.264, 24.833], [5.956, 8.872, 19.8], [7.927, 10.262, 24.784], [7.969, 8.512, 22.827], [5.443, 1.51, 23.016], [3.139, 1.27, 17.278], [2.678, 10.26, 24.781], [9.301, 0.047, 20.924], [4.658, 3.083, 16.841], [2.722, 1.515, 22.826], [1.086, 1.376, 18.733], [2.72, 8.514, 22.821], [6.131, 0.852, 16.496], [5.12, 10.259, 24.831], [5.117, 6.757, 24.833], [0.248, 8.343, 19.702], [7.576, 5.214, 20.672], [1.308, 10.265, 23.308], [5.158, 1.664, 18.28], [7.971, 5.011, 22.829], [10.368, 6.761, 24.835], [3.991, 2.596, 19.664], [7.926, 6.765, 24.784], [0.798, 6.519, 17.226], [6.561, 3.259, 23.309], [7.665, 1.464, 20.761], [1.311, 3.265, 23.31], [5.141, 10.294, 18.825], [6.709, 6.891, 21.162], [7.972, 1.514, 22.828], [6.573, 10.283, 21.187], [7.93, 3.262, 24.786], [2.89, 4.016, 20.302], [3.97, 8.508, 24.407], [9.22, 8.512, 24.412], [0.502, 6.308, 19.368], [6.557, 6.759, 23.309], [9.224, 5.011, 24.413], [2.676, 6.764, 24.777], [3.976, 1.508, 24.409], [1.512, 6.68, 21.12], [0.68, 4.402, 16.826], [6.559, 10.26, 23.309], [0.192, 8.514, 23.022], [9.65, 4.348, 18.076], [6.883, 3.299, 21.214], [4.159, 7.96, 20.55], [1.294, 3.128, 21.188], [9.224, 1.514, 24.413], [2.165, 8.594, 20.557], [0.194, 1.518, 23.022], [2.721, 5.009, 22.824], [1.306, 6.763, 23.306], [1.661, 4.596, 18.828], [7.049, 1.838, 18.865], [0.192, 5.013, 23.02], [7.713, 3.35, 16.551], [3.659, 1.876, 14.762], [5.218, 7.331, 18.48], [3.047, 10.109, 13.168], [1.98, 0.39, 17.928], [10.046, 6.991, 16.324], [2.635, 7.17, 18.871], [5.918, 0.308, 13.64], [8.894, 6.97, 17.358], [8.588, 0.278, 14.725], [5.784, 7.262, 15.17], [2.539, 9.849, 18.844], [6.349, 6.091, 15.99], [4.066, 6.893, 19.348], [9.112, 0.496, 17.259], [10.203, 0.62, 15.708], [1.811, 0.326, 12.897], [6.562, 7.126, 13.794], [6.527, 8.566, 15.745], [4.225, 5.497, 19.931], [7.836, 8.687, 19.312], [4.339, 7.398, 15.085], [3.486, 2.545, 16.036], [1.201, 10.324, 16.753], [10.351, 2.456, 16.2], [1.982, 1.788, 12.326], [6.805, 10.362, 15.204], [10.19, 8.226, 15.539]]}, "structure_after_r2SCAN": {"cell_angstrom": [10.5, 10.5, 30.0], "elements": "O O O O O Si Si Si Si O Si Si O O O O O O O O Si Si O O Si Si O O O O Si O O Si Si O O Si O O Si Si Si Si O Si O O O O O O Si Si O O O Si O O O O O Si O O O O O Si O O Hf O Hf Hf Hf Hf O O O O O O O O O O O Hf O O O O O O O O O O O O O O Hf Hf Hf O O O O O Hf Hf Hf O O O O O Hf Hf Hf Hf Hf Hf O Hf O Hf Hf O O O O O Hf Hf O O Hf O O O O O O O P P O O O O P O O P O Nb P O O O O O P O O O Nb O", "tags": "0110100111100100111001010110001111000011111110111000011100000000001110012211112111212112212221211212122112122121212112121221222211221111212221121111111111111111111111111111", "positions_angstrom": [[1.5, 6.109, 8.496], [9.577, 2.442, 11.571], [0.989, 10.08, 11.856], [9.453, 1.032, 5.17], [10.097, 7.837, 12.026], [4.208, 8.184, 6.175], [9.647, 2.476, 5.964], [9.2, 6.614, 11.422], [0.928, 8.523, 11.347], [3.628, 9.238, 10.199], [7.64, 3.782, 9.345], [3.072, 6.487, 8.363], [7.533, 4.379, 7.866], [9.736, 5.178, 12.019], [8.498, 3.562, 5.551], [2.8, 2.696, 7.489], [2.278, 1.651, 9.772], [1.207, 3.813, 10.858], [5.044, 7.67, 11.804], [9.347, 2.106, 7.528], [7.524, 4.675, 6.279], [10.102, 3.904, 11.068], [7.769, 8.031, 7.608], [3.858, 3.429, 11.06], [6.704, 9.218, 7.638], [0.236, 7.108, 8.855], [7.604, 6.759, 11.72], [3.265, 4.152, 5.404], [8.193, 6.123, 5.895], [9.105, 8.671, 5.368], [2.399, 2.703, 11.0], [6.089, 2.626, 12.233], [9.41, 0.474, 9.653], [6.274, 1.026, 12.198], [9.963, 10.041, 5.681], [0.976, 9.902, 5.161], [5.645, 8.907, 6.453], [2.952, 1.328, 8.353], [5.315, 0.445, 11.068], [1.097, 0.579, 14.146], [6.125, 6.638, 12.416], [3.667, 7.804, 10.959], [8.645, 1.424, 10.715], [5.392, 3.855, 11.428], [9.518, 6.626, 9.822], [2.338, 2.895, 5.932], [7.788, 0.595, 11.781], [3.696, 6.624, 9.848], [9.167, 4.147, 9.763], [3.351, 7.867, 7.528], [0.69, 3.065, 5.8], [9.98, 10.101, 7.303], [4.397, 5.188, 6.042], [4.862, 10.162, 9.747], [5.972, 9.192, 9.088], [5.479, 5.16, 12.376], [5.934, 4.643, 5.839], [2.359, 10.478, 5.777], [3.961, 5.355, 7.611], [3.424, 9.337, 5.355], [2.252, 0.192, 7.409], [2.692, 1.472, 5.182], [4.458, 0.77, 8.617], [8.807, 7.499, 6.501], [10.143, 7.243, 7.364], [4.354, 6.725, 5.428], [0.811, 8.396, 9.703], [7.6, 2.184, 9.688], [6.32, 4.29, 10.151], [9.003, 0.622, 8.085], [7.481, 0.161, 7.655], [2.265, 7.698, 11.775], [5.078, 5.951, 24.698], [6.228, 4.2, 25.123], [9.952, 9.484, 21.075], [8.239, 5.617, 17.293], [9.647, 2.773, 17.845], [1.377, 2.304, 20.83], [11.478, 4.21, 25.127], [2.526, 11.3, 21.508], [7.885, 5.78, 19.197], [10.252, 3.187, 19.941], [3.786, 4.208, 25.074], [10.325, 7.015, 20.553], [6.548, 5.951, 23.309], [2.87, 3.904, 16.416], [11.439, 6.55, 15.498], [6.547, 9.453, 23.306], [11.474, 11.209, 25.122], [6.975, 9.724, 20.04], [9.033, 11.207, 25.072], [9.075, 9.457, 23.115], [6.549, 2.454, 23.304], [3.95, 1.776, 17.351], [3.783, 11.205, 25.069], [10.328, 0.965, 21.229], [5.32, 3.573, 16.647], [3.827, 2.46, 23.114], [1.965, 2.102, 18.893], [3.825, 9.458, 23.11], [6.624, 1.09, 16.533], [6.225, 11.204, 25.119], [6.223, 7.702, 25.121], [1.246, 9.296, 20.135], [8.581, 6.116, 20.959], [2.413, 11.21, 23.596], [6.183, 2.289, 18.138], [9.076, 5.956, 23.117], [11.474, 7.706, 25.123], [4.911, 3.35, 19.433], [9.031, 7.71, 25.072], [1.252, 7.469, 17.65], [7.667, 4.204, 23.597], [8.668, 2.355, 20.978], [2.417, 4.21, 23.598], [6.024, 11.079, 19.121], [7.809, 7.849, 21.458], [9.078, 2.459, 23.116], [7.7, 11.08, 21.449], [9.035, 4.207, 25.074], [3.854, 4.697, 20.198], [5.076, 9.453, 24.695], [10.326, 9.456, 24.7], [1.582, 7.302, 19.749], [7.663, 7.703, 23.598], [10.329, 5.956, 24.701], [3.782, 7.708, 25.065], [5.081, 2.453, 24.698], [2.58, 7.652, 21.465], [1.631, 5.376, 17.033], [7.664, 11.205, 23.597], [1.298, 9.458, 23.31], [10.286, 4.834, 17.622], [7.978, 4.191, 21.494], [5.169, 8.768, 20.814], [2.383, 3.988, 21.375], [10.33, 2.459, 24.701], [3.213, 9.561, 20.886], [1.299, 2.462, 23.31], [3.827, 5.953, 23.112], [2.412, 7.707, 23.594], [2.45, 5.484, 18.948], [7.936, 2.315, 19.158], [1.297, 5.958, 23.308], [7.987, 3.636, 17.067], [4.007, 2.339, 14.782], [6.203, 8.111, 18.744], [3.216, 10.133, 13.085], [2.771, 1.016, 18.089], [10.813, 7.7, 16.37], [3.616, 8.028, 19.119], [6.124, 0.396, 13.676], [9.365, 7.337, 16.761], [8.905, 0.334, 14.923], [5.947, 7.346, 15.428], [3.425, 10.615, 19.094], [6.713, 6.269, 16.236], [5.038, 7.726, 19.613], [9.653, 0.754, 17.493], [10.672, 0.657, 15.898], [1.962, 0.344, 12.899], [6.358, 7.016, 13.973], [6.744, 8.694, 15.651], [5.101, 6.297, 20.158], [8.863, 9.464, 19.526], [4.531, 7.397, 15.688], [4.054, 2.962, 16.084], [1.893, 10.89, 17.04], [10.825, 2.519, 16.179], [2.104, 1.807, 12.315], [7.124, 10.499, 15.193], [10.895, 9.087, 15.841]]}, "notes_on_the_results": {"note": "This is one small cell. Its step scatters from cell to cell by 0.6 to 1.2 V, depending on the layer, so only the mean of many is a prediction. A state's shares are as the DFT code divides it among the atoms, and another division would give other shares. In 30 of the 114 cells in the mean, cutting 3 bonds or fewer would part the two films. The other 84 have a mean shift of −0.62 ± 0.10 V."}, "run_times": ["melt and quench of 2 cells with the learned potential PET-MAD, 64 runs (172 atoms): 2,128 to 6,033 s each on 4 vCPUs (AMD EPYC, Intel Xeon).", "r²SCAN relaxation, 127 runs (172 atoms): 105 to 955 s each on 16 vCPUs (AMD EPYC, Intel Xeon).", "HSE06 single point, 3 runs (172 atoms): 422 to 523 s each on 16 vCPUs (AMD EPYC, Intel Xeon)."]}